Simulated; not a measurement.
{"formula": "Rb2CdAsH", "space_group": "P2_1/m", "property": "refractive index and optical absorption", "method": {"name": "r²SCAN+rVV10 by independent particles, moved to HSE06's gap, without excitons, local fields, phonons or spin–orbit coupling", "program": "dft", "known_error": "In our tests on 54 crystals with direct gaps over 1.2 eV, it missed the refractive index measured below the gap by 3% on average, while Abbe numbers were about a quarter too high, and absorption near the edge was often only half the measured."}, "notes": ["The onsets share the error of HSE06's gap. In our tests on 150 semiconductors to which it gave 1 to 4 eV, HSE06 missed the measured gap by 0.3 eV on average, and was up to about 1 eV too narrow in ionic ones.", "Coordinates of k are in the reciprocal axes of the conventional cell.", "The remaining notes are on the crystal's structure and ground state.", "The gap in r²SCAN+rVV10 is typically 20 to 30% too narrow, by our tests."], "values": {"refractive_index_at_long_wavelengths": 2.37, "electronic_permittivity": 5.64, "refractive_index_at_589_nm": 2.89, "refractive_index_at_589_nm_by_polarisation": {"at 37° from c": 2.52, "at 18° from a": 2.6, "along b": 3.47}, "birefringence_at_long_wavelengths": 0.46, "birefringence_at_589_nm": 0.949, "abbe_number": null, "onset_of_direct_absorption_at_1_per_μm_eV": 2.25, "onset_above_band_gap_eV": 0.17, "onset_of_direct_absorption_at_10_per_μm_eV": 2.37, "direct_absorption_at_589_nm_per_μm": 0, "efficiency_of_an_ideal_solar_cell_0.5_μm_thick_by_direct_absorption_percent": 16.2}, "structure": {"cell": {"a": 7.371, "b": 4.47, "c": 9.583, "beta": 108.73}, "sites": [["Rb", "2e", 0.1702, 0.25, 0.4003], ["Rb", "2e", 0.2248, 0.25, 0.9536], ["Cd", "2e", 0.543, 0.25, 0.7434], ["As", "2e", 0.6484, 0.25, 0.2935], ["H", "2e", 0.8121, 0.25, 0.8233]], "relaxed_in": "r²SCAN+rVV10", "starting_structure": "a calculated one from the Alexandria database"}, "ground_state": {"method": "r²SCAN+rVV10", "program": "dft", "energy_above_hull_meV_per_atom": 31, "magnetic_order": "none"}, "notes_on_the_results": {"notes": ["Every transition is moved up by 0.36 eV, which makes the least direct gap 2.17 eV, as in HSE06. The band gap in HSE06 is 2.08 eV, and without phonons nothing is absorbed between the two.", "The transition across r²SCAN+rVV10's least direct gap, at a point near k = (0.33, 0, −0.3), is forbidden or nearly so: its Kane energy 2|p|²/m is under 0.01 eV. The first transition at that point whose mean Kane energy is 1 eV or more lies 0.07 eV higher.", "Some polarisation reaches 1 per μm at 2.23 eV, and at 2.50 eV all of them do, a spread of 0.27 eV. The first polarisation lies along b and the last perpendicular to the bc plane, 90° apart.", "Up to 9 eV, the mean ε₂, smoothed by 0.1 eV, has peaks of 10 at 3.1 eV and 3.7 at 6.9 eV.", "The mean index rises by 0.6150 from 656 to 486 nm, for an Abbe number of 3.1, which doesn't count, since the crystal absorbs at or near those wavelengths.", "Sunlight (AM1.5G) offers 12.8 mA/cm² above the band gap of 2.08 eV, of which a film 500 nm thick on a mirror, with no reflection at its front, absorbs 9.9 by direct transitions. With only the radiative loss of a perfect absorber with that gap, a film's efficiency would be 16.2%."]}, "run_times": {"this_property": ["HSE06 single point with band energies (10 atoms, 45 k-points, bands at 12 k-points): 41 s on 16 vCPUs (Intel Xeon).", "r²SCAN+rVV10 single point with independent-particle optics (10 atoms, 60 k-points, 30-point k-mesh for the optics, 107 bands, k·p interpolation between the k-points): 68 s on 4 vCPUs (Intel Xeon).", "r²SCAN+rVV10 single point with independent-particle optics (10 atoms, 60 k-points, 1 k-point for the optics, 20 empty bands): 39 s on 4 vCPUs (Intel Xeon).", "Together these used 18 vCPU-minutes."]}}